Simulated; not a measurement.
{"kind": "a ferroelectric domain wall in a random alloy", "material": "Al₀.₈₃₃Mg₀.₀₈₃Hf₀.₀₈₃N", "phase": "wurtzite (P6₃mc), whose non-polar parent has flat hexagonal layers. That phase is assumed, and needn't be the stable one, nor switch in practice", "condition": "on its own relaxed lattice", "wall": "180° wall on (11-20), the armchair inversion boundary", "method": "Plane-wave PAW DFT at 0 K, with no applied field and no zero-point energy, in the DFT code, whose builds are named with the runs below. The main method is r²SCAN+rVV10, on whose forces the structures were relaxed. The periodic cell has 240 sites and two walls, and is 24 Å long. It holds one random arrangement (number 1), with the guests spread evenly over the planes, and its lattice is the single domain's, relaxed in the host's shape. The wall's energy is the mean of four walls, from two cells in which the domains have changed places, so that the alloy's local preference for either domain cancels. One wall was then put at four places, 1.6 Å apart, which climbing elastic bands join, with the wall held flat, so that all the rows of atoms in one plane reverse together. A wall that moves row by row meets lower barriers. The learned potential PET-MAD proposed starts and steps. It relaxed 6 shaken copies of each single domain, 11 of each place of the wall and several starting paths for each band, and DFT tried the lowest. A copy of a single domain in which a row had reversed wasn't counted, though in a rich alloy one can be lower. The values in r²SCAN, PBEsol, LDA and HSE06 are single points on the main method's structures, stretched as each one's lattice of the pure host is, which tend to agree better than separate relaxations would. In a rich alloy the pure host's stretch leaves the other methods under stress. The DFT code's energies are on a shifted 2×2×1 k-mesh, at a cutoff of 540 eV (510 in HSE06). Its search for lower electronic states was on for each of those points, which were closed shells, without spin.", "numerical_checks": "One arrangement in a small cell is only a sample. Along one series of AlScN the wall's energy strayed from a smooth trend by up to about 20%. Barriers hold only for the cell that is named, since in AlN eight lone defects' effects on one changed by 100% of their mean size, on average, in a cell of twice the area.", "series": ["The 180° wall on (11-20), the armchair inversion boundary, in AlN alloyed with Mg and Hf in the ratio 1:1, in arrangement 1, changing the share of its Al that is replaced", "The 180° wall on (11-20), the armchair inversion boundary, in AlN with about 17% of its Al replaced, in arrangement 1, changing the guests"], "lab_check": "No measured barrier or binding energy was found, nor any directly measured wall energy, so those are unchecked. The main method met five of six marks on walls' structure and gap, which were set beforehand. At GaN's (10-10) wall one domain's Ga layers lie 7.5 pm along c from the other's N layers, against a measured 8 ± 1 (7% less), and the wall expands by 4.7 pm, against 0 ± 4, which is the miss (1.7% of the planes' spacing; Labat et al., doi:10.1021/acsnano.5b03857). That plane is lower than (11-20), as is seen. The gap there is unchanged within 0.4%, where luminescence suggests a fall of 0.55% (arXiv:1607.04036). That met its mark only barely, so small changes of a gap shouldn't be trusted. In GaN with 31% Sc, the steps between facing columns are 2% larger for the metals, and 15% smaller for N, than those imaged in a film that its authors modelled at that share (arXiv:2312.08645).", "wall_energy_mJ_per_m2": {"r²SCAN+rVV10": 267, "r²SCAN": 255, "PBEsol": 258, "LDA": 271, "HSE06": 255}, "mean_barrier_of_the_three_steps_in_both_directions_mJ_per_m2": {"r²SCAN+rVV10": 232, "r²SCAN": 234, "PBEsol": 213, "LDA": 222, "HSE06": 230}, "agreement": "The methods agree on the sign of the wall's energy, and span 6% of the largest value. The methods agree on the sign of the mean barrier to one step of the wall, and span 9% of the largest value.", "frame": "The wall lies in the xy plane, with the domain A above it and B below, and a step moves it upwards, so that B grows. From the non-polar parent, A's cations are shifted against its anions towards +x, and B's towards −x, and at a 90° wall both towards +z as well. A row is a line of atoms along x.", "steps": [{"band": 1, "cations_in_the_rows_that_reverse": {"Al": 7, "Mg": 1}, "barrier_upwards_and_downwards_eV": {"r²SCAN+rVV10": [1.454, 1.379], "r²SCAN": [1.461, 1.386], "PBEsol": [1.339, 1.268], "LDA": [1.366, 1.293], "HSE06": [1.448, 1.372]}}, {"band": 2, "cations_in_the_rows_that_reverse": {"Al": 6, "Hf": 1, "Mg": 1}, "barrier_upwards_and_downwards_eV": {"r²SCAN+rVV10": [1.404, 1.551], "r²SCAN": [1.417, 1.556], "PBEsol": [1.299, 1.427], "LDA": [1.337, 1.469], "HSE06": [1.377, 1.536]}}, {"band": 3, "cations_in_the_rows_that_reverse": {"Al": 7, "Hf": 1}, "barrier_upwards_and_downwards_eV": {"r²SCAN+rVV10": [1.818, 1.964], "r²SCAN": [1.835, 1.985], "PBEsol": [1.649, 1.82], "LDA": [1.696, 1.864], "HSE06": [1.798, 1.943]}}], "in_r²SCAN+rVV10": {"lattice_Å": {"a": 3.169, "c": 5.007}, "shift_between_the_domains_as_a_share_of_the_pure_host's": 0.975, "wall's_area_in_the_cell_Å2": 109.9, "pure_host's_wall_energy_mJ_per_m2": 299, "bonds_and_charges": {"about": "An ion's neighbours are the counter-ions within 1.27 times the mean of its three shortest bonds.", "in_a_single_domain": {"Al": {"ions_by_number_of_neighbours": {"4": 100}, "shortest_mean_longest_bond_Å": [1.787, 1.9, 2.018], "least_and_most_Bader_charge": [2.49, 2.5]}, "N": {"least_and_most_Bader_charge": [-2.5, -2.02]}, "Mg": {"ions_by_number_of_neighbours": {"4": 10}, "shortest_mean_longest_bond_Å": [1.907, 2.043, 2.113], "least_and_most_Bader_charge": [1.69, 1.7]}, "Hf": {"ions_by_number_of_neighbours": {"4": 10}, "shortest_mean_longest_bond_Å": [1.963, 2.034, 2.105], "least_and_most_Bader_charge": [2.31, 2.35]}}, "within_2.9_Å_of_the_walls": {"Al": {"ions_by_number_of_neighbours": {"4": 54}, "shortest_mean_longest_bond_Å": [1.788, 1.895, 2.061], "least_and_most_Bader_charge": [2.49, 2.5]}, "N": {"least_and_most_Bader_charge": [-2.51, -2.1]}, "Mg": {"ions_by_number_of_neighbours": {"4": 5}, "shortest_mean_longest_bond_Å": [1.894, 2.035, 2.158], "least_and_most_Bader_charge": [1.69, 1.7]}, "Hf": {"ions_by_number_of_neighbours": {"4": 5}, "shortest_mean_longest_bond_Å": [1.971, 2.033, 2.086], "least_and_most_Bader_charge": [2.32, 2.34]}}}}, "gap_on_the_k-mesh,_which_misses_Γ,_in_a_single_domain_and_with_the_walls_eV": {"r²SCAN+rVV10": [3.18, 3.15], "HSE06": [4.02, 4.01]}, "structure_in_r²SCAN+rVV10": {"about": "The atoms within 2.9 Å of the plane where the domains were joined, in Å.", "cell": [[10.013, 0.0, 0.0], [0.0, 10.978, 0.0], [-0.018, 2.808, 23.846]], "atoms": ["Al -0.243 4.487 -2.409", "Al 2.176 6.287 -2.362", "N 0.279 6.330 -2.365", "N 2.692 4.492 -2.405", "Al -0.290 9.978 -2.373", "Al 2.179 0.859 -2.405", "N 0.288 0.799 -2.437", "N 2.727 9.995 -2.397", "Mg 4.755 4.427 -2.380", "Al 7.283 6.285 -2.355", "N 5.410 6.399 -2.286", "N 7.863 4.501 -2.439", "Hf 4.778 9.998 -2.411", "Al 7.297 0.876 -2.475", "N 5.426 0.876 -2.554", "N 7.782 9.974 -2.361", "Al -0.108 1.798 -0.885", "Al 2.227 3.582 -0.835", "N 0.293 3.597 -0.825", "N 2.609 1.730 -0.811", "Al -0.231 7.252 -0.820", "Al 2.185 9.008 -0.841", "N 0.275 9.067 -0.838", "N 2.758 7.237 -0.828", "Mg 4.721 1.808 -0.896", "Al 7.251 3.614 -0.851", "N 5.450 3.553 -0.791", "N 7.930 1.808 -0.977", "Al 4.691 7.205 -0.777", "Al 7.268 8.953 -0.831", "N 5.348 8.964 -0.762", "N 7.871 7.218 -0.835", "Al 0.433 9.951 0.844", "Al 2.857 0.767 0.777", "N -0.089 0.828 0.841", "N 2.341 9.944 0.792", "Al 0.365 4.520 0.824", "Al 2.879 6.312 0.857", "N -0.121 6.330 0.838", "N 2.302 4.520 0.837", "Al 5.379 9.880 0.861", "Hf 7.868 0.837 0.777", "N 4.814 0.647 0.795", "N 7.320 9.881 0.805", "Mg 5.403 4.574 0.850", "Al 7.972 6.280 0.797", "N 4.752 6.442 0.872", "N 7.559 4.487 0.848", "Al 0.455 7.253 2.367", "Al 2.912 9.082 2.399", "N -0.222 8.987 2.277", "N 2.339 7.245 2.425", "Al 0.488 1.773 2.441", "Al 2.851 3.638 2.393", "N -0.116 3.579 2.428", "N 2.432 1.758 2.387", "Al 5.358 7.255 2.366", "Al 7.954 9.045 2.358", "N 4.837 9.056 2.416", "N 7.281 7.277 2.282", "Hf 5.242 1.759 2.432", "Al 7.998 3.601 2.398", "N 4.712 3.668 2.535", "N 7.319 1.815 2.499"]}, "run_times": ["r²SCAN+rVV10 relaxation of the unit cell, with starts or steps proposed by the learned potential PET-MAD, and its Berry phases (4 atoms): 26 s on 8 vCPUs (AMD EPYC).", "r²SCAN+rVV10 relaxations and elastic bands of a clean wall in the DFT code, with starts or steps proposed by the learned potential PET-MAD (60 atoms): 322 s on 8 vCPUs (AMD EPYC).", "r²SCAN+rVV10 single points, with a search for lower electronic states (60 atoms): 61 s on 8 vCPUs (AMD EPYC).", "r²SCAN+rVV10 relaxations of the alloy's two single domains, in the DFT code, with starts or steps proposed by the learned potential PET-MAD (240 atoms): 556 s on 16 vCPUs (Intel Xeon).", "r²SCAN+rVV10 relaxations of the alloy with the wall at one place, in the DFT code, with starts or steps proposed by the learned potential PET-MAD, 5 runs (240 atoms): 201 to 533 s each on 16 vCPUs (AMD EPYC 9755, AMD EPYC 9R45, Intel Xeon).", "r²SCAN+rVV10 elastic bands of one step of the wall, in the DFT code, with starts or steps proposed by the learned potential PET-MAD, 3 runs (240 atoms): 2,083 to 5,515 s each on 16 vCPUs (AMD EPYC, Intel Xeon).", "r²SCAN+rVV10 single points, with a search for lower electronic states (240 atoms): 3,939 s on 16 vCPUs (Intel Xeon).", "r²SCAN relaxation of the unit cell, with starts or steps proposed by the learned potential PET-MAD, and its Berry phases (4 atoms): 22 s on 8 vCPUs (AMD EPYC).", "r²SCAN single points, with a search for lower electronic states (240 atoms): 2,762 s on 16 vCPUs (AMD EPYC 9755).", "PBEsol relaxation of the unit cell, with starts or steps proposed by the learned potential PET-MAD, and its Berry phases (4 atoms): 20 s on 8 vCPUs (AMD EPYC).", "PBEsol single points, with a search for lower electronic states (240 atoms): 1,358 s on 16 vCPUs (Intel Xeon).", "LDA relaxation of the unit cell, with starts or steps proposed by the learned potential PET-MAD, and its Berry phases (4 atoms): 17 s on 8 vCPUs (AMD EPYC).", "LDA single points, with a search for lower electronic states (240 atoms): 398 s on 16 vCPUs (Intel Xeon).", "HSE06 relaxation of the unit cell, with starts or steps proposed by the learned potential PET-MAD (4 atoms): 19 s on 8 vCPUs (AMD EPYC).", "HSE06 single points, with a search for lower electronic states (240 atoms): 193 s on one H100."]}